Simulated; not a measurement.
{"formula": "MgFeF4", "space_group": "Cmmm", "property": "band gap and magnetic moments under pressure", "method": {"name": "r²SCAN+U (U = 2.5 eV on Fe), from cells of slightly less and more volume with the shape and atoms relaxed, at 0 K", "program": "dft", "known_error": "In our tests of r²SCAN on nine mostly stiff crystals without moments, the gap's dE/d ln V was on average 1.0 eV from the measured one and its dE/dP 7 meV per GPa, though a soft crystal's error per GPa can be many times that, and those tests say nothing of a magnet's slopes."}, "notes": ["The remaining notes are on the crystal's structure and ground state.", "In our tests on five chlorides and bromides, the gap in r²SCAN with a U was up to 1.5 eV too narrow. We have tested no fluoride, whose gap may be several eV too narrow.", "r²SCAN+U can choose the wrong magnetic order, or give one to a crystal that really has none."], "caution": "Some of these results are doubtful; see the notes after them.", "values": {"gap_slope_with_pressure_meV_per_GPa": 16.9, "gap_slope_with_log_volume_eV": -1.83, "least_direct_gap_slope_with_log_volume_eV": 0.73, "log_moment_slope_with_log_volume": 0.0, "hydrostatic_bulk_modulus_GPa": 108}, "structure": {"cell": {"a": 6.608, "b": 6.663, "c": 3.155}, "sites": [["Mg", "2a", 0, 0, 0], ["Fe", "2c", 0.5, 0, 0.5], ["F", "4h", 0.1928, 0, 0.5], ["F", "4i", 0, 0.2935, 0]], "relaxed_in": "r²SCAN+U (U = 2.5 eV on Fe)", "starting_structure": "a calculated one from the Open Quantum Materials Database"}, "ground_state": {"method": "r²SCAN+U", "program": "dft", "energy_above_hull_meV_per_atom": 13, "band_gap_eV": 3.26, "magnetic_order": "antiferromagnetic", "kind_of_order_is_decided_in_this_method": false}, "notes_on_the_results": {"notes": ["With 2% less and more volume (steps of 0.02 in ln V), and the shape and atoms relaxed, in the same magnetic order, the pressure changes by +2.26 and −2.07 GPa, which is a bulk modulus of 108 GPa. Each 1% of volume changes a by 0.37%, b by 0.35% and c by 0.28%.", "The r²SCAN+U gap changes by +38 meV when squeezed and by −35 meV when stretched, so dE/d ln V is −1.83 eV and dE/dP is 16.9 meV per GPa.", "The least direct gap changes by −15 meV when squeezed and by +15 meV when stretched, so its dE/d ln V is 0.73 eV and its dE/dP is −6.8 meV per GPa.", "The integral of the spin density's size, which is 0.67 μB per atom, changes by 0.00% when squeezed and by 0.00% when stretched, so d ln m/d ln V is 0.00.", "A slope of under 1 eV in the volume is within the method's error, so even its sign is unsure.", "The remaining notes are on the crystal's structure and ground state.", "The magnetic order is undecided, since the lowest states are too close to rank with confidence.", "The gap depends on the order: in r²SCAN+U and on the same k-points, another state, with a net moment of 4.0 μB per formula unit, has a gap that is 0.19 eV narrower."]}, "run_times": {"this_property": ["r²SCAN+U relaxation in a fixed cell, 7 runs (12 atoms, 270 k-points, spin-polarised): from 13 s (1 step) to 23 s (4 steps) on 16 vCPUs (AMD EPYC), summing to 2.1 min.", "r²SCAN+U single point with band energies, 3 runs (12 atoms, 270 k-points, spin-polarised): from 10 s (bands at 57 k-points) to 14 s (bands at 69 k-points) on 16 vCPUs (AMD EPYC), summing to 36 s.", "Together these used 43 vCPU-minutes."]}}